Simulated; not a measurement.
{"formula": "GaCl3", "space_group": "C2/m", "property": "relaxed structure and ground state", "method": {"name": "rVV10", "program": "VASP 6.6.1", "in_general": "The crystal is relaxed with density functional theory in VASP, a plane-wave PAW code, using rVV10, a nonlocal van der Waals functional, with spin. DFT starts from a learned potential's guess (PET-MAD or PET-OMat) where that lies near the starting structure, and from the starting structure too where the guess goes far. A few collinear magnetic orders are tried wherever a moment survives, and the relaxation keeps the starting symmetry unless such an order lowers it. All this is at 0 K, for perfectly ordered crystals, without zero-point energy, spin–orbit coupling or a Hubbard U. VASP gives the energies, forces and stresses, and our own optimiser moves the atoms and the cell, with the stress corrected for the finite cutoff."}, "structure": {"cell": {"a": 11.874, "b": 6.781, "c": 6.889, "beta": 125.07}, "sites": [["Ga", "4i", 0.1621, 0, 0.2381], ["Cl", "4g", 0, 0.2441, 0], ["Cl", "4i", 0.1919, 0, 0.5783], ["Cl", "4i", 0.3299, 0, 0.2039]], "relaxed_in": "rVV10", "starting_structure": "a measured one from the Crystallography Open Database", "before_relaxation": {"space_group": "C2/m", "cell": {"a": 11.948, "b": 6.855, "c": 7.05, "beta": 125.69}, "sites": [["Ga", "4i", 0.1587, 0, 0.23], ["Cl", "4g", 0, 0.2369, 0], ["Cl", "4i", 0.1924, 0, 0.5591], ["Cl", "4i", 0.3213, 0, 0.1953]]}}, "values": {"volume_Å3_per_atom": 28.38, "density_g_per_cm3": 2.58, "formation_energy_eV_per_atom": -1.232, "band_gap_eV": 3.57, "least_direct_gap_eV": 3.59, "magnetic_order": "none"}, "measured": ["Measured at an unlisted temperature: a = 11.948 Å, b = 6.855 Å, c = 7.050 Å and β = 125.69° (Zeitschrift für Kristallographie 219, 88, 2004; COD 8103997). The relaxed volume is 3.2% smaller. In the measured cell, the relaxed fractional coordinates put every atom within 0.14 Å of its measured place."], "notes_on_the_results": {"notes": ["Relaxed GaCl₃: space group C2/m, 8 atoms in the primitive cell, 28.38 Å³ per atom, 2.58 g/cm³", "Neighbours: Ga has 4 Cl (1 at 2.14, 1 at 2.16 and 2 at 2.35 Å) [GaCl₄ tetrahedron, angles 90 to 123°]. Cl1 has 2 Ga at 2.35 Å (90° apart). Cl2 has 1 Ga at 2.16 Å. Cl3 has 1 Ga at 2.14 Å. The shortest Ga–Ga distance is 3.33 Å.", "The strongest bonds, judged by their lengths, form separate Ga₂Cl₆ groups, and the shortest contact between those is Cl–Cl at 3.47 Å.", "Formation energy: −1.232 eV per atom, from α-Ga (space group Cmce) and Cl₂ molecules.", "Magnetism: no moments survive from a start with parallel spins.", "Band gap (rVV10): 3.57 eV, indirect, from a point near k = (0.25, 0, 0.08) to Γ. At their nearest, the two edges' k-points lie 0.22 Å⁻¹ apart. The least direct gap is 3.59 eV, at Γ. Here k is in the reciprocal axes of the conventional cell."]}, "run_times": {"this_calculation": ["VASP, rVV10 single point (8 atoms, 3×3×3 k-mesh, spin-polarised, light settings): 30 s on 16 vCPUs (Intel Xeon).", "The learned potential PET-OMat, finite-difference Hessian to precondition DFT's relaxation, 3 runs (8 atoms): 11 to 13 s each on 4 vCPUs (AMD EPYC), summing to 36 s.", "VASP, rVV10 relaxation, 3 runs (8 atoms): from 1.8 min (3×3×3 k-mesh, 3 steps) to 4.7 min (3×3×3 k-mesh, 7 steps) on 16 vCPUs, summing to 9.6 min.", "VASP, rVV10 single point with band energies (8 atoms, 48 k-points, bands at 96 k-points): 98 s on 16 vCPUs (AMD EPYC).", "Together these used 3.2 vCPU-hours."]}}